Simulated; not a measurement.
{"formula": "LaMg2TaN4", "space_group": "Pmn2_1", "property": "band gap under pressure", "method": {"name": "r²SCAN, from cells of slightly less and more volume with the shape and atoms relaxed, at 0 K", "program": "dft", "known_error": "In our tests of r²SCAN on nine mostly stiff crystals without moments, the gap's dE/d ln V was on average 1.0 eV from the measured one and its dE/dP 7 meV per GPa, though a soft crystal's error per GPa can be many times that."}, "notes": ["The slopes leave out spin–orbit coupling, which can change them.", "The remaining notes are on the crystal's structure and ground state.", "The gap in r²SCAN is typically 20 to 30% too narrow, by our tests."], "caution": "Some of these results are doubtful; see the notes after them.", "structure": {"cell": {"a": 7.399, "b": 5.925, "c": 5.478}, "sites": [["La", "2a", 0, 0.1785, 0], ["Mg", "4b", 0.2493, 0.3316, 0.4849], ["Ta", "2a", 0, 0.8061, 0.4801], ["N", "2a", 0, 0.1348, 0.5342], ["N", "2a", 0, 0.7853, 0.1264], ["N", "4b", 0.2159, 0.6612, 0.6066]], "relaxed_in": "r²SCAN", "starting_structure": "a calculated one from the Alexandria database"}, "values": {"gap_slope_with_pressure_meV_per_GPa": 13.0, "gap_slope_with_log_volume_eV": -1.43, "least_direct_gap_slope_with_log_volume_eV": null, "hydrostatic_bulk_modulus_GPa": 110}, "ground_state": {"method": "r²SCAN", "program": "dft", "energy_above_hull_meV_per_atom": 15, "band_gap_eV": 2.77, "band_gap_with_spin_orbit_eV": 2.76, "magnetic_order": "none"}, "notes_on_the_results": {"notes": ["With 2% less and more volume (steps of 0.02 in ln V), and the shape and atoms relaxed, the pressure changes by +2.25 and −2.16 GPa, which is a bulk modulus of 110 GPa. Each 1% of volume changes a by 0.01%, b by 0.61% and c by 0.38%.", "The r²SCAN gap changes by +28 meV when squeezed and by −29 meV when stretched, so dE/d ln V is −1.43 eV and dE/dP is 13.0 meV per GPa.", "The least direct gap changes by +27 meV when squeezed and by −48 meV when stretched. Those make no single slope. The squeezed side alone gives a dE/d ln V of −1.34 eV and the stretched side −2.41, and neither counts as a result."]}, "run_times": {"this_property": ["r²SCAN relaxation in a fixed cell, 8 runs (16 atoms, 160 k-points): from 10 s (2 steps) to 31 s (5 steps) on 16 vCPUs (AMD EPYC), summing to 2.7 min.", "r²SCAN single point with band energies, 3 runs (16 atoms, 36 k-points): from 21 s (bands at 40 k-points) to 22 s (bands at 47 k-points) on 4 vCPUs (AMD EPYC), summing to 65 s.", "Together these used 47 vCPU-minutes."]}}